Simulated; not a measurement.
{"formula": "MgSiO3", "space_group": "C2/c", "property": "point defect", "of": {"defect": "interstitial O"}, "method": {"name": "HSE06 supercell at one k-point, with the atoms held where r²SCAN left them after a search in PBEsol, and corrected for its size", "program": "VASP 6.6.1, with our DFT code for the band gap and the permittivities, and pydefect 0.10.1 for the correction", "known_error": "This sort of defect wasn't checked systematically, but donors' levels deeper than 0.1 eV were 0.3 eV from measured ones on average, and anion vacancies' 0.5 eV."}, "notes": ["Charges from +2 to −2 were calculated, in a supercell of 80 atoms whose images lie 9.6 Å apart. There, at one mean-value k-point, away from Γ, VASP relaxed 18 defect structures with PBEsol, and then, with r²SCAN, the best at each charge that the defect held. A relaxation stops, often at its first step in the second functional, once it is predicted to gain under 4 meV more in the first or 8 meV in the second, and that gain is counted. One that runs out of steps may have up to 50 meV left. The size correction (after Kumagai and Oba) uses a static permittivity of 6.1 to 8.3 by axis.", "Each charge's spin was chosen at a k-point that splits degenerate levels, and in PBEsol unless another came close there, so a higher one may be the true one. Only its likeliest places were calculated, so a lower one may have been missed. Only the nearest neighbours are listed, so longer bonds may be left out.", "The remaining notes are on the crystal's structure and ground state.", "A real form can lie above another if it is made at high pressure or temperature. DFT can also misrank two forms, as r²SCAN puts rutile above anatase, and hcp Co above bcc.", "The gap in r²SCAN is typically 20 to 30% too narrow, by our tests."], "caution": "Some of these results are doubtful; see the notes after them.", "values": {"host_band_gap_eV": 6.64, "stable_charges": [1, 0, -2], "further_charges_may_be_stable": true, "transition_levels": [{"charges": "+1/0", "above_valence_band_eV": 0.62, "below_conduction_band_eV": 6.01}, {"charges": "0/-2", "above_valence_band_eV": 2.9, "below_conduction_band_eV": 3.74}]}, "structure": {"cell": {"a": 9.39, "b": 8.818, "c": 4.993, "beta": 102.45}, "sites": [["Mg", "4e", 0, 0.0958, 0.25], ["Mg", "4e", 0, 0.7286, 0.25], ["Si", "8f", 0.2017, 0.4095, 0.2853], ["O", "8f", 0.1211, 0.2656, 0.1322], ["O", "8f", 0.1218, 0.0916, 0.6408], ["O", "8f", 0.1469, 0.4419, 0.5785]], "relaxed_in": "r²SCAN", "starting_structure": "a calculated one from the Materials Project"}, "ground_state": {"method": "r²SCAN", "program": "our DFT code", "energy_above_hull_meV_per_atom": 9, "magnetic_order": "none"}, "notes_on_the_results": {"notes": ["VASP then ran HSE06 on five of the defect's structures and on the perfect cell, with the atoms held. Those are the states that were stable in r²SCAN or might become so, and the hybrid hasn't tested any other charge. The valence-band top is the perfect cell's highest level, moved by r²SCAN's step from its k-point to the true top, and the gap of 6.6 eV is HSE06's by our DFT code.", "As the Fermi level rises through the gap, the defect's charge goes from +1 to 0, then −2. (+1/0) lies 0.62 eV above the valence-band top and 6.01 eV below the conduction-band bottom. (0/−2) lies 2.90 eV above the valence-band top and 3.74 eV below the conduction-band bottom. It takes more than one electron at once, but there the charge −1 lies 0.10 eV higher, so near that a negative U isn't shown.", "Counting from the valence-band top, the study from r²SCAN's energies, in the same gap, has (+1/0) at 0.88 eV; (0/−1) at 2.88 eV; (−1/−2) at 3.00 eV.", "At a charge of −2, it has 2 Si at 1.72 Å and 1 Mg at 2.06 Å, and one O atom has moved 0.9 Å away from it. At a charge of 0, it has 1 O at 1.54 Å and 1 Si at 1.81 Å. At a charge of +1, with one unpaired electron and 71% of the atoms' spin on two O, it has 1 O at 1.41 Å.", "At a charge of 0, HSE06 leaves a force of 1.5 eV/Å, net of any in the perfect cell, on an atom, so that state might gain up to some tenths of an eV by relaxing.", "In the study in r²SCAN, the last hole at a charge of +1 is bound hardly more deeply, if at all, than one that traps itself in the perfect crystal, which gains 0.91 eV with its self-interaction avoided. So it may belong or pass to the host, and that charge may not be stable. HSE06 often makes so wide a gap too narrow, by a few tenths of an eV or, in the widest, by over 2 eV, so levels may lie further from one edge or both than is given, and one just inside the true gap may be missed.", "The remaining notes are on the crystal's structure and ground state.", "The crystal lies 9 meV per atom above another structure of this formula, a measured one (COD 1548551) in space group P2_1/c."]}, "run_times": {"this_property": ["Our DFT code, r²SCAN single point (20 atoms, 48 k-points): 9 s on 4 vCPUs (AMD EPYC).", "Our DFT code, HSE06 single point with band energies (20 atoms, 36 k-points, bands at 1 k-point): 38 s on 16 vCPUs (AMD EPYC).", "Our DFT code, r²SCAN single point with band energies (20 atoms, 90 k-points, bands at 4 k-points): 12 s on 4 vCPUs (AMD EPYC).", "Our DFT code, r²SCAN DFPT Γ-point phonons, permittivity and Born charges with their ground state (20 atoms, 48 k-points, further k-points of its own for the field's response): 43 s on 16 vCPUs (AMD EPYC).", "pydefect, finite-size charge corrections, 19 runs: 2 to 4 s each on 4 vCPUs, summing to 51 s.", "Its runs, timed or not, include those on the perfect crystal, and the semilocal search for the defect's structures."]}}